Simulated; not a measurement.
{"formula": "TcOs", "space_group": "P-6m2", "property": "plasma frequency and Fermi velocity", "method": {"name": "r²SCAN", "program": "The DFT code and BoltzTraP2 26.3.1", "known_error": "In our tests on 28 metals, its plasma frequencies missed the measured ones by 13% in the median and were mostly too high, most of all in the magnets Fe and FeSn, at 1.7 and 2.6 times the measured."}, "notes": ["BoltzTraP2 interpolated the bands from 488 irreducible k-points. The sums over the Fermi surface are at 300 K, without spin–orbit coupling. The plasma frequency is Drude's, unscreened. All electrons are taken to have one mean free path λ, which isn't calculated. Correlations that make electrons heavier are left out."], "structure": {"cell": {"a": 2.737, "c": 4.339}, "sites": [["Tc", "1a", 0, 0, 0], ["Os", "1d", "1/3", "2/3", 0.5]], "relaxed_in": "r²SCAN", "starting_structure": "a calculated one, made by putting other elements into a structure from the Materials Project or the Crystallography Open Database and relaxing it with the learned potential PET-OMat"}, "values": {"plasma_frequency_eV": 7.8, "rms_fermi_velocity_1e5_m_per_s": 6.85, "resistivity_times_mean_free_path_1e-16_ohm_m2": 5.67, "lowest_plasma_frequency_eV": 7.49, "highest_plasma_frequency_eV": 8.4, "resistivity_times_mean_free_path_along_best_axis_1e-16_ohm_m2": 4.86, "resistivity_times_mean_free_path_along_worst_axis_1e-16_ohm_m2": 6.19}, "ground_state": {"method": "r²SCAN", "program": "dft", "energy_above_hull_meV_per_atom": 9, "magnetic_order": "none"}, "notes_on_the_results": {"notes": ["The plasma frequency is 7.49 eV in the ab plane and 8.40 along c, with a root mean square of 7.80. On their own k-mesh, these sums have 0.70 states per eV and atom at the Fermi level.", "The resistivity times λ is 6.19 × 10⁻¹⁶ Ω m² in the ab plane and 4.86 along c, with a harmonic mean of 5.67.", "The remaining notes are on the crystal's structure and ground state.", "The crystal lies 9 meV per atom above another structure of this formula, one from OQMD in space group Pmma."]}, "run_times": {"this_property": ["r²SCAN single point with band energies, 3 runs (2 atoms, 1,764 k-points): from 4 s (bands at 198 k-points) to 11 s (bands at 320 k-points) on 4 vCPUs, summing to 19 s.", "BoltzTraP2, band interpolation and Boltzmann transport, 2 runs (2 atoms, 5 bands): 6 s (198 irreducible k-points) and 8 s (488 irreducible k-points) on 4 vCPUs (AMD EPYC).", "Together these used 2.2 vCPU-minutes."]}}